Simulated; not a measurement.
{"formula": "BaS2", "space_group": "C2/c", "property": "point defect", "of": {"defect": "N on S's site"}, "method": {"name": "r²SCAN+rVV10 supercell at one k-point, searched from several starting structures in PBEsol, corrected for its size, and set against HSE06's band edges", "program": "VASP 6.6.1, with our DFT code for the band edges and the permittivity, and pydefect 0.10.1 for the correction", "known_error": "Twenty-four acceptors' levels were 0.26 eV from measured ones on average, and mostly too deep; formation energies were 0.5 eV off for Schottky and Frenkel pairs, nearly all in halides, and a like calculation of neutral oxygen vacancies was 0.8 eV off."}, "notes": ["Charges from +1 to −1 were calculated, in a supercell of 48 atoms whose images lie 9.5 Å apart. There, at one mean-value k-point, away from Γ, VASP relaxed ten defect structures with PBEsol, and then, with r²SCAN+rVV10, the best at each charge that the defect held. A relaxation stops, often at its first step in the second functional, once it is predicted to gain under 4 meV more in the first or 8 meV in the second, and that gain is counted. One that runs out of steps may have up to 50 meV left. The size correction (after Kumagai and Oba) uses a static permittivity of 8.1 to 10.0 by axis.", "N₂ is taken as no richer than at 1000 K and 1 bar, and all else is at 0 K.", "The remaining notes are on the crystal's structure and ground state.", "The gap in r²SCAN+rVV10 is typically 20 to 30% too narrow, by our tests."], "caution": "Some of these results are doubtful; see the notes after them.", "values": {"host_band_gap_eV": 2.71, "stable_charges": [1, 0, -1], "transition_levels": [{"charges": "+1/0", "above_valence_band_eV": 0.97, "below_conduction_band_eV": 1.73}, {"charges": "0/-1", "above_valence_band_eV": 1.88, "below_conduction_band_eV": 0.83}], "formation_energy_with_fermi_level_at_valence_band_top_eV": {"+1": 2.78, "0": 3.75, "-1": 5.63}, "formation_energy_with_fermi_level_in_mid_gap_eV": 3.75, "growth_for_these_energies": {"favours_the_defect": "most", "chemical_potentials_from_elements_at_0_K_eV": {"N": -1.03, "S": -0.19}, "in_equilibrium_with": ["the phases into which the crystal would decompose, in its place", "N₂ gas at 1000 K and 1 bar", "solid BaS from the Materials Project", "solid BaS₃ from the Materials Project"]}, "unpaired_electrons": {"+1": 2, "0": 1, "-1": 0}, "capture_of_a_carrier": {"charge_before": -1, "captures": "hole", "zero_phonon_line_eV": 1.88, "relaxation_energy_eV": 0.66, "mean_phonon_energy_meV": 36, "huang_rhys_factor": null, "classical_barrier_to_nonradiative_capture_eV": 0.57, "emission_peak_if_radiative_eV": 1.22, "emission_width_at_300_K_eV": 0.47}}, "structure": {"cell": {"a": 9.302, "b": 4.739, "c": 9.03, "beta": 118.32}, "sites": [["Ba", "4e", 0, 0.1437, 0.25], ["S", "8f", 0.1612, 0.353, 0.0221]], "relaxed_in": "r²SCAN+rVV10", "starting_structure": "a measured one from the Crystallography Open Database"}, "ground_state": {"method": "r²SCAN+rVV10", "program": "our DFT code", "energy_above_hull_meV_per_atom": 6, "magnetic_order": "none"}, "notes_on_the_results": {"notes": ["Aligned by the mean electrostatic potential, HSE06's valence-band top lies 0.42 eV below r²SCAN+rVV10's, and its conduction-band bottom 0.36 eV above r²SCAN+rVV10's, whose gap is 1.92 eV with the supercell's settings. Unless it is said below, a deep level stays put while those edges move, so its depth changes by that edge's shift.", "At a charge of −1, it has 1 S at 1.71 Å, where S had 1 S at 2.11 Å, and lies 0.3 Å off the site. At a charge of 0, with one unpaired electron and 70% of the atoms' spin on one N, it has 1 S at 1.65 Å, where S had 1 S at 2.11 Å, and lies 0.5 Å off the site. At a charge of +1, with two unpaired electrons and 92% of the atoms' spin on one N and one S, it has 1 S at 1.58 Å, where S had 1 S at 2.11 Å, and lies 0.6 Å off the site.", "These energies put the crystal 6 meV per atom above its competing phases of other formulas, which is within the functional's error, so it is taken as level with them, which narrows the chemical potentials' range or fixes them.", "At a charge of −1 the defect can capture a hole from the valence-band top, which frees 1.88 eV. The atoms then move, by 8.6 amu^½ Å in mass-weighted distance, and give 0.66 eV to phonons, so the emission peaks at 1.22 eV. Of that relaxation, 0.14 eV is the correction for the cell's size, mostly for the ions' polarisation beyond it. The motion and its forces are only those within the cell. By the forces that set off that motion, the phonons' mean energy is 36 meV, and so the Huang–Rhys factor is 19. That makes the band 0.36 eV wide at half its height in the cold, and 0.47 eV at 300 K. The two states' parabolas cross 0.57 eV up, which is the classical barrier to capture without light. Any error in HSE06's gap passes into these energies. Stiff modes rule the phonons' mean energy, and far softer ones the atoms' motion, so that Huang–Rhys factor can't be trusted. The hole is taken from its band's edge, though by this method it first traps itself in this crystal, by perhaps 0.21 eV, which would lower the zero-phonon line by as much. In our tests in GaN, this method's emission peaks were 0.15 to 0.9 eV too low.", "By this method, the last electron at a charge of −1 is bound hardly more deeply, if at all, than one that traps itself in the perfect crystal, which gains 0.87 eV with its self-interaction avoided. So it may belong or pass to the host, and that charge may not be stable. Each charge's spin was chosen at a k-point that splits degenerate levels, and in PBEsol unless another came close there, so a higher one may be the true one. Only the nearest neighbours are listed, so longer bonds may be left out. HSE06 often makes so wide a gap too narrow, by a few tenths of an eV or, in the widest, by over 2 eV, so levels may lie further from one edge or both than is given, and one just inside the true gap may be missed. The edges' error also passes into the formation energies of charged states, and of those with a shallow or localised carrier.", "The remaining notes are on the crystal's structure and ground state.", "Learned potentials relaxed some other structures of this formula and put them higher, and DFT didn't calculate them, so one may still be lower."]}, "run_times": {"this_property": ["Our DFT code, r²SCAN single point, 2 runs (6 atoms): 5 s (64 k-points) and 9 s (240 k-points) on 4 vCPUs (AMD EPYC).", "Our DFT code, r²SCAN single point with band energies, 3 runs (6 atoms): from 6 s (64 k-points, bands at 20 k-points) to 10 s (64 k-points, bands at 103 k-points) on 4 vCPUs (AMD EPYC), summing to 23 s.", "Our DFT code, HSE06 single point with band energies (6 atoms, 64 k-points, bands at 2 k-points): 34 s on 16 vCPUs (AMD EPYC).", "Our DFT code, r²SCAN DFPT Γ-point phonons, permittivity and Born charges with their ground state (6 atoms, 98 k-points, further k-points of its own for the field's response): 12 s on 16 vCPUs (AMD EPYC).", "pydefect, finite-size charge corrections, 10 runs: 2 to 3 s each on 4 vCPUs (AMD EPYC), summing to 22 s.", "Its runs, timed or not, include those on the perfect crystal, and any on an element, but not those behind its hull of competing phases."]}}